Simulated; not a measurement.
{"material": "amorphous Si₇₃B₂₇ oxynitride with 73% N", "nominal_atomic_percent": {"B": 11.41, "N": 42.15, "O": 15.59, "Si": 30.85}, "how_its_cells_were_made": "The learned potential PET-MAD-S 1.6 cooled 6 melts of about 98 atoms (starting temperature 3800 to 4500 K) at 110 to 120 K/ps, with its pressure corrected to DFT's, to 45% of their starting temperature, and then to 300 K in a few ps. VASP, in r²SCAN+rVV10 without spin, then relaxed each glass's atoms and volume at 0 K. Springs kept the hot anions from pairing. So fast a quench leaves more disorder than a real glass has, and the composition may really crystallise or unmix.", "caution": "Some of these results are doubtful; see the notes after them.", "cells": 6, "density": {"method": "The volume that VASP's r²SCAN+rVV10 gave after the learned potential's quench.", "known_error": "It was 4% from the measured density (root mean square) in 45 oxide glasses and dense films.", "g_per_cm3": 2.71}, "thermal_conductivity": {"method": "Calculated by the harmonic theory of Allen and Feldman, in r²SCAN+rVV10 without spin, by our plane-wave PAW DFT code. That relaxed each cell's atoms again at its volume, to 0.003 eV/Å, and found its force constants by perturbation theory, at 500 eV and Γ. They were interpolated to 4×4×4 wavevectors, with the long-ranged forces of the Born charges. A mode's diffusivity sums its couplings to the others by the heat flux, and we gave that sum's delta function a Gaussian's standard deviation of 2 to 2.1 meV, which is four spacings of the lower half of the modes. The modes have Bose–Einstein statistics, and the structure is frozen at every temperature. Anharmonicity, the long free paths of sound waves, any electrons' heat and a film's interfaces are left out.", "known_error": "It usually reads low, and it failed its check on films. For about 55 bulk oxide glasses at room temperature, it gave a median 0.8 of the measured value, and 0.65 to 1.1 for eight in ten. About a quarter of those were measured as diffusivities, which we multiplied by our own heat capacities. For 19 oxide and nitride films the median was 0.8 too, but that range was 0.5 to 1.6, and it predicted the changes between one laboratory's films no better than assuming none. In–Zn and In–Ga–Zn oxides read 0.45 to 0.75, and no oxide of Hf or Zr could be checked. Other temperatures are nearly unchecked, and the cold values can be much lower still, as Si₃N₄'s was at 100 K.", "numerical_tests": "In tests on three to fourteen oxide cells each, other k-points, a higher cutoff or HSE06 moved the value at 300 K by under 2%. Twice the atoms moved Al₂O₃'s by 2%, and SiO₂'s by −1 ± 8%. VASP's force constants, with our own sum, agreed within 3% in two cells.", "cautions": ["Some of these results are doubtful; see the notes after them."], "at_300_k_w_per_m_k": 1.16, "its_standard_error_over_the_cells": 0.03, "by_cell_at_300_k_w_per_m_k": {"1": 1.29, "2": 1.15, "3": 1.12, "4": 1.21, "5": 1.13, "6": 1.07}, "thermal_diffusivity_at_300_k_mm2_per_s": 0.595, "by_temperature_w_per_m_k": {"100 K": 0.428, "150 K": 0.685, "200 K": 0.886, "250 K": 1.04, "300 K": 1.16, "400 K": 1.33, "500 K": 1.43, "600 K": 1.5}, "notes_on_the_results": {"cautions": ["In cells 1, 3, 4 and 6, halving or doubling the Gaussian changes the value at 100 K by 13 to 17%."]}}, "minimum_thermal_conductivity": {"method": "Cahill and Pohl's formula, for comparison, with the speeds of sound from Voigt's averages of VASP's r²SCAN+rVV10 elastic constants. For those a learned potential proposed how the ions follow a strain.", "known_error": "For about 75 oxides and nitrides, the value at 300 K was a median 1.0 times the measured one, and 0.7 to 1.6 for eight in ten. Such cells' Young's moduli average about a fifth under the measured ones, so the speeds are probably a tenth low.", "longitudinal_and_transverse_speeds_km_per_s": [9.15, 5.29], "at_300_k_w_per_m_k": 1.5, "at_high_temperature_w_per_m_k": 2.2}, "thermodynamics": {"method": "Our harmonic sums over the same r²SCAN+rVV10 modes of our DFT code, at constant volume.", "known_error": "They weren't checked against measurements. They leave out anharmonicity, expansion, the glass transition and the configurational entropy.", "heat_capacity_j_per_g_k": {"100 K": 0.179, "150 K": 0.332, "200 K": 0.477, "250 K": 0.607, "300 K": 0.72, "400 K": 0.896, "500 K": 1.02, "600 K": 1.1}, "vibrational_entropy_at_300_k_j_per_k_and_mole_of_atoms": 9.96, "zero_point_energy_mev_per_atom": 118.0}, "vibrations": {"method": "Our sums over the same harmonic r²SCAN+rVV10 modes and Allen–Feldman diffusivities of our DFT code, with the cells pooled. A participation ratio is 1 where all atoms share a mode's energy equally.", "known_error": "They weren't checked against measurements. In four cells of various glasses, VASP's wavenumbers agreed within about 5 cm⁻¹ (root mean square). So small a cell describes the lowest band poorly, and overstates a localised mode's participation ratio.", "columns": ["per cent of the modes", "their mean diffusivity in mm²/s", "per cent of the conductivity at 300 K", "their mean participation ratio at Γ", "per cent of the infrared intensity at Γ, by the Born charges of every cell"], "by_wavenumber_per_cm": {"0 to 100": [1.2, 2.06, 7.9, 0.19, 0.0], "100 to 200": [7.5, 0.891, 20.4, 0.43, 0.2], "200 to 300": [10.5, 0.733, 21.7, 0.46, 0.8], "300 to 400": [11.9, 0.634, 19.1, 0.47, 2.1], "400 to 500": [10.9, 0.532, 12.7, 0.45, 4.8], "500 to 600": [8.0, 0.448, 6.6, 0.45, 4.1], "600 to 700": [8.9, 0.344, 4.6, 0.35, 5.6], "700 to 800": [8.7, 0.26, 2.7, 0.34, 10.5], "800 to 900": [8.0, 0.21, 1.6, 0.26, 18.1], "900 to 1000": [7.9, 0.223, 1.3, 0.23, 17.3], "1000 to 1100": [5.9, 0.232, 0.7, 0.19, 11.3], "1100 to 1200": [4.5, 0.222, 0.4, 0.14, 9.5], "1200 to 1300": [3.0, 0.202, 0.2, 0.1, 7.3], "1300 to 1400": [1.8, 0.149, 0.1, 0.06, 4.5], "1400 to 1500": [0.8, 0.09, 0.0, 0.04, 2.5], "1500 to 1600": [0.3, 0.067, 0.0, 0.03, 0.9], "1700 to 1800": [0.1, 0.03, 0.0, 0.02, 0.2], "1800 to 1900": [0.1, 0.024, 0.0, 0.02, 0.3]}}, "dielectric_response": {"method": "Perturbation theory in r²SCAN+rVV10 by our DFT code, on a shifted 2×2×2 mesh, with the ions' part from the harmonic modes at Γ. One soft mode can dominate that part in a cell, so these are medians over every cell.", "known_error": "These weren't themselves checked against measurements. In 356 oxide cells both constants were a median 2% above those of a method in VASP, whose static constant erred by about 25% against measured oxides. That one was 1.6 to 1.8 times too high for five of nine films with much La or Zr, and only 0.4 to 0.6 of the four highest measured constants, those of Nb₂O₅, SrTa₂O₆, LaLuO₃ and a bismuth borate.", "electronic_dielectric_constant": 3.46, "static_dielectric_constant": 6.64, "mean_born_charges_e": {"B": 2.07, "N": -2.25, "O": -1.9, "Si": 3.27}}, "notes_on_the_results": {"caution": ["In these cells, as last relaxed in r²SCAN+rVV10 by our DFT code, boron has only two neighbours within 2 Å at 2 of 67 sites. The learned potential's fast quench often leaves such atoms, which a real glass needn't have. In r²SCAN+rVV10, cells with them typically have a harmonic mode at 1,800 to 2,100 cm⁻¹, which cells without them lack."]}, "run_times": ["r²SCAN+rVV10 relaxation, perturbation theory with a field and Allen–Feldman sums in our DFT code, 6 runs (97 to 102 atoms): 279 to 380 s each on 16 vCPUs (AMD EPYC)."]}